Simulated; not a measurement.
{"material": "amorphous SiO₂/largely crystalline HfO₂ with an oxide layer of 75% Pr and 25% Gd", "family": "dipole layers between amorphous silica and largely crystalline hafnia", "design": {"dopant": "Pr", "codopant": "Gd", "share": 25}, "added_cations_1e14_per_cm2": {"Gd": 1.81, "Pr": 5.44}, "method": "Learned potentials made this structure. NEP89 quenched the two films, and PET-MAD relaxed them, and then, with every mass set to 25 u, melted the middle of the stack at 5000 K, held it at 3200 K for 4.5 ps, cooled it to 1400 K in 9 ps and then to 100 K, and relaxed it. r²SCAN in VASP at 420 eV (PAW, Γ point, dipole correction) then relaxed it for up to 12 steps, towards 0.12 eV/Å. Atoms tagged 0 stayed where the potentials put them, and those tagged 2 moved as one body. A threshold shift is the vacuum step of a blank, which is the same stack with a layer of HfO₂, less this stack's. The learned potential is poor for open 4f shells, so it melted Y in place of Gd, and only the DFT relaxation tells the two apart. There Gd is trivalent, with its 4f electrons held in the core, so their levels are left out of the gap. The learned potential is poor for open 4f shells, so it melted La in place of Pr, and only the DFT relaxation tells the two apart. There Pr is trivalent, with its 4f electrons held in the core, so their levels are left out of the gap. Our DFT code has no PAW file of Eu, Gd or Yb with 4f in the core, so VASP calculated these cells. The undoped ones are our DFT code's.", "check_against_measurements": "This method missed its check: for six elements, differences between mean shifts were 0.32 V off, where 0.25 was allowed and predicting no change gives 0.44. That supports a large change's direction, and not its size. The other quantities are unchecked. Measured with Gd alone, in other stacks: about −0.35 V from a cap of unknown dose, though +0.11 V without the gate's silicon overlayer (Caraveo-Frescas et al., Applied Physics Letters, 2012). No measured shift was compared for Pr.", "limits": "There is no silicon channel, gate metal or fixed charge, and the layer was put at the interface by hand. The potentials have no explicit long-range electrostatics. PET-MAD's energies favour large dipoles more than r²SCAN's do, so it probably exaggerates differences between layers. The slab's free faces can set its gap. The melt's height is fixed by an assumed volume for each oxide, which the added thickness mostly repeats.", "note": "This is one small glass. Its step scatters from glass to glass by 0.6 to 1.2 V, depending on the layer, so only the mean of many is a prediction. A state's shares are of its weight inside VASP's PAW spheres, and another division would give other shares.", "caution": "Some of these results are doubtful; see the notes after them.", "zero_of_the_shifts": "The blank only adds HfO₂ to HfO₂, which should shift nothing, yet its vacuum step lies 0.26 ± 0.05 V from that of the stack with no layer, for an unknown cause. So the zero of these shifts is unsure by about that much, and those from the blank were mostly more negative than the measured ones.", "threshold_shift_of_all_cells_V": {"mean": -0.551, "standard_error": 0.065, "cells": 128, "mean_from_the_stack_with_no_layer": -0.287}, "r2SCAN": {"vacuum_step_hafnia_less_silica_eV": -1.369, "slab_gap_eV": 3.993, "highest_filled_state_shares": {"O": 0.93, "Si": 0.0, "Hf": 0.07, "Gd": 0.0, "Pr": 0.0}, "lowest_empty_state_shares": {"O": 0.17, "Si": 0.0, "Hf": 0.82, "Gd": 0.01, "Pr": 0.01}, "threshold_shift_V": 0.352, "largest_force_left_eV_per_angstrom": 0.329, "dopants": {"Gd": {"effective_coordination_number": 6.52, "oxygen_bond_angstrom": 2.349, "share_of_its_oxygens_on_Si": 0.17, "share_of_its_oxygens_on_Hf": 0.92}, "Pr": {"effective_coordination_number": 5.0, "oxygen_bond_angstrom": 2.395, "share_of_its_oxygens_on_Si": 0.59, "share_of_its_oxygens_on_Hf": 0.41}}, "Si_O_Si_bridges": 42, "oxygens_on_one_Si": 12, "O_O_bonds": 0}, "structure_from_the_learned_potentials": {"cell_angstrom": [10.5, 10.5, 29.0], "elements": "O Si O O O Si Si Si Si O O Si O O O O Si O O O O O O Si O Si O O O O O Si O O O O Si O O Si O O Si O Si Si O O O Si Si Si Si O Si Si O Si O O O Si Si O O O O O O O O O O Hf O O O Hf Hf Hf O O O Hf O O O O Hf Hf Hf Hf O Hf Hf O O O O O Hf Hf O O O Hf Hf Hf O O O O O O O Hf O O O O O O O Hf O O Hf Hf Hf O O Hf O O O O Hf O O O O O O Hf O O Gd O Pr Gd O Pr O O O O O O Pr O Pr Pr Pr O", "tags": "10011101111111000001100011010111011110101011100001010001110100000111000122221112212121111111212211222121222122221112111221121212211122112211221211111111111111111111", "positions_angstrom": [[4.078, 2.749, 10.007], [4.524, 10.298, 5.713], [1.972, 4.996, 6.259], [3.401, 0.13, 9.699], [3.846, 1.236, 12.141], [1.011, 3.392, 11.7], [3.104, 3.962, 6.829], [3.688, 6.392, 12.076], [5.858, 8.115, 10.832], [8.589, 9.187, 13.906], [9.672, 6.443, 10.266], [9.298, 9.185, 15.376], [7.681, 1.423, 11.815], [7.583, 2.261, 9.218], [4.598, 0.019, 7.351], [3.506, 0.895, 5.05], [0.924, 6.164, 6.724], [7.426, 4.479, 6.106], [9.435, 8.549, 8.423], [2.442, 1.071, 14.469], [0.202, 10.011, 15.18], [1.912, 10.171, 6.654], [0.801, 6.593, 8.293], [9.848, 1.529, 6.057], [8.329, 9.974, 16.436], [9.795, 6.032, 11.844], [3.828, 8.836, 5.489], [5.752, 0.781, 10.251], [4.62, 3.964, 6.162], [4.714, 7.716, 11.991], [4.035, 5.222, 10.946], [10.384, 7.523, 9.275], [3.237, 8.404, 8.007], [0.294, 1.999, 11.458], [10.494, 4.602, 12.146], [6.81, 9.096, 11.665], [4.234, 1.248, 10.559], [7.57, 10.186, 7.306], [3.501, 6.142, 13.65], [2.565, 8.672, 6.533], [1.601, 9.314, 12.698], [9.697, 3.078, 6.464], [6.956, 5.491, 11.75], [6.532, 6.642, 10.654], [1.244, 8.078, 11.767], [2.15, 1.126, 5.933], [9.974, 0.565, 7.37], [9.91, 5.659, 6.34], [6.497, 2.114, 6.693], [3.321, 4.184, 9.891], [7.138, 0.727, 6.123], [7.337, 1.089, 10.288], [8.919, 4.444, 6.812], [8.658, 4.427, 8.43], [4.135, 9.626, 8.636], [7.389, 3.85, 9.225], [5.258, 8.739, 9.46], [3.218, 2.063, 13.443], [6.092, 4.233, 8.308], [2.352, 6.995, 11.377], [2.488, 2.455, 6.828], [8.942, 10.105, 8.188], [6.124, 3.7, 6.765], [1.508, 7.546, 6.05], [8.492, 1.073, 5.278], [7.347, 4.249, 10.771], [8.5, 0.027, 9.737], [0.631, 8.559, 10.318], [3.309, 4.565, 8.294], [6.03, 0.002, 5.177], [0.724, 1.404, 5.2], [2.073, 3.175, 12.961], [3.605, 2.837, 22.132], [5.355, 3.954, 22.414], [0.108, 5.364, 21.932], [5.349, 5.325, 23.883], [3.746, 6.832, 18.155], [7.27, 0.608, 19.903], [7.103, 5.861, 19.904], [7.108, 1.371, 23.523], [7.106, 0.114, 21.941], [1.87, 9.536, 20.315], [1.854, 0.074, 23.895], [5.393, 2.957, 18.272], [7.103, 8.088, 22.124], [5.288, 6.809, 20.169], [1.7, 3.976, 16.368], [8.885, 9.647, 20.219], [1.885, 8.128, 18.373], [3.696, 0.235, 19.827], [0.071, 5.848, 19.927], [5.274, 8.186, 18.553], [3.594, 5.365, 21.932], [1.742, 3.245, 18.457], [8.859, 3.952, 22.416], [8.852, 5.327, 23.884], [2.09, 1.525, 19.53], [5.762, 4.032, 16.665], [8.861, 0.075, 23.893], [5.356, 0.075, 23.896], [5.353, 9.205, 22.424], [3.683, 5.57, 19.779], [3.602, 0.113, 21.94], [5.522, 4.282, 20.027], [0.108, 2.838, 22.134], [3.599, 6.616, 23.517], [1.856, 3.955, 22.42], [8.998, 3.073, 18.288], [0.107, 0.115, 21.936], [0.102, 8.089, 22.127], [5.359, 2.518, 23.943], [1.848, 7.768, 23.947], [8.534, 4.298, 19.896], [0.342, 9.569, 18.227], [5.362, 1.487, 19.938], [3.607, 1.368, 23.523], [9.05, 1.629, 19.889], [8.839, 6.867, 20.184], [7.256, 1.966, 18.064], [1.858, 2.517, 23.95], [5.353, 7.765, 23.945], [4.398, 2.88, 14.173], [5.195, 9.365, 20.315], [7.1, 6.618, 23.512], [3.51, 9.436, 18.273], [7.098, 5.364, 21.928], [6.257, 0.2, 16.636], [8.854, 9.206, 22.42], [0.108, 1.366, 23.524], [9.218, 3.84, 16.412], [0.042, 6.995, 18.243], [0.239, 0.353, 19.719], [7.11, 2.838, 22.13], [8.849, 7.767, 23.944], [6.816, 9.781, 18.465], [0.159, 1.908, 17.911], [1.851, 9.206, 22.42], [3.601, 8.088, 22.133], [3.588, 4.031, 18.297], [4.71, 1.323, 17.334], [1.852, 5.326, 23.894], [8.857, 2.518, 23.95], [6.276, 0.514, 14.655], [0.102, 6.619, 23.517], [9.112, 1.848, 14.01], [6.108, 4.921, 12.969], [8.781, 8.417, 18.28], [6.976, 7.026, 18.239], [3.909, 4.731, 15.559], [0.081, 5.785, 16.448], [8.324, 6.03, 12.487], [6.389, 8.819, 13.882], [1.81, 7.543, 16.378], [1.91, 6.774, 19.95], [5.448, 8.914, 16.337], [1.798, 3.958, 10.394], [1.876, 4.234, 20.275], [9.381, 7.659, 15.953], [9.694, 0.268, 12.354], [0.098, 7.23, 12.589], [6.921, 2.659, 13.733], [0.274, 2.09, 15.411], [2.335, 9.214, 14.909], [0.138, 4.493, 18.446]]}, "structure_after_r2SCAN": {"cell_angstrom": [10.5, 10.5, 29.0], "elements": "O Si O O O Si Si Si Si O O Si O O O O Si O O O O O O Si O Si O O O O O Si O O O O Si O O Si O O Si O Si Si O O O Si Si Si Si O Si Si O Si O O O Si Si O O O O O O O O O O Hf O O O Hf Hf Hf O O O Hf O O O O Hf Hf Hf Hf O Hf Hf O O O O O Hf Hf O O O Hf Hf Hf O O O O O O O Hf O O O O O O O Hf O O Hf Hf Hf O O Hf O O O O Hf O O O O O O Hf O O Gd O Pr Gd O Pr O O O O O O Pr O Pr Pr Pr O", "tags": "10011101111111000001100011010111011110101011100001010001110100000111000122221112212121111111212211222121222122221112111221121212211122112211221211111111111111111111", "positions_angstrom": [[4.067, 2.796, 10.04], [4.524, 10.298, 5.713], [1.972, 4.996, 6.259], [3.375, 0.152, 9.641], [3.915, 1.11, 12.032], [1.191, 3.392, 11.582], [3.104, 3.962, 6.829], [3.866, 6.526, 11.88], [5.989, 8.261, 10.784], [9.286, 9.167, 13.316], [9.717, 6.378, 10.239], [9.888, 9.196, 14.833], [7.77, 1.506, 11.743], [7.593, 2.319, 9.235], [4.598, 0.019, 7.351], [3.506, 0.895, 5.05], [0.924, 6.164, 6.724], [7.426, 4.479, 6.106], [9.435, 8.549, 8.423], [3.003, 1.112, 14.478], [0.747, 10.072, 14.894], [1.912, 10.171, 6.654], [0.801, 6.593, 8.293], [9.848, 1.529, 6.057], [8.688, 9.863, 15.752], [9.97, 5.925, 11.782], [3.828, 8.836, 5.489], [5.754, 0.817, 10.1], [4.62, 3.964, 6.162], [4.912, 7.839, 11.992], [4.347, 5.356, 10.801], [10.363, 7.499, 9.251], [3.237, 8.404, 8.007], [0.69, 2.031, 10.962], [10.506, 4.422, 12.101], [6.93, 9.346, 11.468], [4.248, 1.258, 10.463], [7.57, 10.186, 7.306], [3.472, 6.204, 13.391], [2.565, 8.672, 6.533], [1.751, 9.334, 12.464], [9.697, 3.078, 6.464], [7.079, 5.655, 11.78], [6.768, 6.83, 10.676], [1.428, 8.052, 11.597], [2.15, 1.126, 5.933], [9.974, 0.565, 7.37], [9.91, 5.659, 6.34], [6.497, 2.114, 6.693], [3.478, 4.302, 9.883], [7.138, 0.727, 6.123], [7.322, 1.121, 10.274], [8.919, 4.444, 6.812], [8.658, 4.427, 8.43], [4.135, 9.626, 8.636], [7.385, 3.898, 9.258], [5.283, 8.756, 9.42], [3.532, 2.081, 13.294], [6.092, 4.233, 8.308], [2.652, 7.201, 11.034], [2.488, 2.455, 6.828], [8.942, 10.105, 8.188], [6.124, 3.7, 6.765], [1.508, 7.546, 6.05], [8.492, 1.073, 5.278], [7.323, 4.362, 10.802], [8.529, 0.091, 9.699], [0.597, 8.548, 10.275], [3.309, 4.565, 8.294], [6.03, 0.002, 5.177], [0.724, 1.404, 5.2], [2.152, 3.0, 12.91], [4.156, 2.887, 21.475], [5.906, 4.003, 21.756], [0.659, 5.414, 21.274], [5.899, 5.374, 23.225], [4.352, 6.726, 17.473], [7.863, 0.618, 19.303], [7.644, 5.887, 19.272], [7.659, 1.42, 22.865], [7.657, 0.164, 21.284], [2.416, 9.577, 19.674], [2.405, 0.124, 23.237], [5.918, 2.922, 17.783], [7.653, 8.137, 21.466], [5.821, 6.817, 19.558], [2.287, 3.999, 15.826], [9.442, 9.676, 19.617], [2.368, 8.171, 17.815], [4.298, 0.292, 19.112], [0.622, 5.827, 19.268], [5.772, 8.155, 17.942], [4.144, 5.414, 21.274], [2.29, 3.249, 17.821], [9.41, 4.002, 21.759], [9.403, 5.377, 23.226], [2.646, 1.54, 18.901], [6.379, 3.671, 15.992], [9.411, 0.125, 23.236], [5.906, 0.125, 23.239], [5.904, 9.255, 21.766], [4.223, 5.582, 19.137], [4.153, 0.163, 21.282], [6.075, 4.306, 19.394], [0.658, 2.887, 21.476], [4.15, 6.665, 22.86], [2.407, 4.005, 21.762], [9.533, 3.066, 17.671], [0.658, 0.165, 21.278], [0.652, 8.139, 21.469], [5.91, 2.567, 23.285], [2.399, 7.818, 23.289], [9.026, 4.309, 19.233], [0.847, 9.563, 17.658], [6.0, 1.54, 19.458], [4.158, 1.418, 22.865], [9.607, 1.658, 19.284], [9.375, 6.859, 19.528], [7.776, 1.875, 17.467], [2.409, 2.567, 23.293], [5.904, 7.815, 23.287], [4.751, 3.031, 13.7], [5.687, 9.381, 19.67], [7.651, 6.668, 22.855], [4.018, 9.353, 17.674], [7.649, 5.413, 21.27], [6.724, 0.242, 16.236], [9.404, 9.255, 21.762], [0.658, 1.416, 22.866], [9.648, 3.761, 15.808], [0.588, 6.968, 17.641], [0.807, 0.39, 19.102], [7.66, 2.888, 21.472], [9.4, 7.817, 23.286], [7.361, 9.726, 17.926], [0.697, 1.904, 17.342], [2.402, 9.255, 21.763], [4.152, 8.138, 21.475], [4.174, 4.005, 17.69], [5.106, 1.171, 17.162], [2.403, 5.375, 23.236], [9.408, 2.568, 23.292], [6.725, 0.671, 14.334], [0.652, 6.669, 22.859], [9.586, 1.808, 13.582], [6.22, 5.296, 13.074], [9.291, 8.386, 17.683], [7.46, 6.974, 17.573], [4.48, 4.869, 15.084], [0.756, 5.862, 15.764], [8.525, 6.033, 12.5], [7.071, 8.897, 13.693], [2.339, 7.57, 15.864], [2.469, 6.777, 19.313], [5.892, 8.959, 15.822], [2.001, 4.335, 10.543], [2.42, 4.264, 19.612], [9.907, 7.666, 15.413], [9.935, 0.378, 11.82], [0.499, 6.99, 12.442], [7.477, 2.816, 13.782], [0.801, 2.037, 14.93], [2.899, 9.256, 14.445], [0.651, 4.451, 17.816]]}, "notes_on_the_results": {"known_limit": "Where our DFT code holds a lanthanide's 4f shell in the core, it uses pslibrary's PAW files with an added f projector. That projector was set by agreement with VASP, so a repeat in VASP isn't wholly independent. "}, "run_times": ["melt and quench of 2 cells with the learned potential PET-MAD, 64 runs (164 atoms): 1,934 to 5,823 s each on 4 vCPUs (AMD EPYC, Intel Xeon).", "r²SCAN relaxation in VASP, 128 runs (164 atoms): 898 to 4,539 s each on 16 vCPUs (AMD EPYC, Intel Xeon).", "HSE06 single point in VASP, 4 runs (164 atoms): 1,324 to 2,390 s each on 16 vCPUs (AMD EPYC, Intel Xeon)."]}